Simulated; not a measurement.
{"formula": "GdNi4As2", "space_group": "P4_2/mnm", "property": "altermagnetism and spin splitting", "method": {"name": "r²SCAN", "program": "The DFT code and BoltzTraP2 26.3.1", "known_error": "Its classing of a given order agreed with a second analysis for all 137 antiferromagnets in our tests, and r²SCAN overstated the largest splitting by 40% in the one metal that we set against photoemission (Yang et al., arXiv:2405.12575)."}, "notes": ["These values belong to the calculated collinear order, which may well not be the real one, and another order would have others.", "The remaining notes are on the crystal's structure and ground state.", "A non-collinear magnetic order, of which none was calculated, may be lower.", "r²SCAN can choose the wrong magnetic order in a metal."], "values": {"is_altermagnet": true, "largest_spin_moment_within_a_sphere_μB": 7.04, "wave_type": "d", "mean_splitting_in_the_top_1_eV_of_filled_states_eV": 0.023, "mean_splitting_in_the_bottom_1_eV_of_empty_states_eV": 0.038, "largest_splitting_in_those_filled_states_eV": 0.181, "largest_spin_polarisation_of_a_current_percent": 27, "is_clearly_below_other_sorts_of_order": false, "best_other_order_less_best_altermagnet_meV_per_magnetic_atom": 1.8}, "structure": {"cell": {"a": 7.253, "c": 3.731}, "sites": [["Gd", "2a", 0, 0, 0], ["Ni", "8i", 0.153, 0.5872, 0], ["As", "4f", 0.2812, 0.2812, 0]], "relaxed_in": "r²SCAN", "starting_structure": "a calculated one from the Open Quantum Materials Database"}, "ground_state": {"method": "r²SCAN", "program": "dft", "energy_above_hull_meV_per_atom": 15, "magnetic_order": "antiferromagnetic"}, "notes_on_the_results": {"notes": ["In the calculated order, spins are parallel out to 3.73 Å, and opposed in all of the Gd–Gd pairs at 5.46 Å and in none at 7.25 Å. The real crystal's pattern can be another.", "It is an altermagnet, of d-wave type. No translation or inversion takes one spin's atoms to the other's, but a fourfold screw rotation does. So the two spins' bands are split, with a sign that changes across two surfaces through Γ. Of the orders that were searched, the best that isn't an altermagnet lies within 4 meV per Gd of it, which is too close to rank. That compares the best order of each sort on the structure and k-points of the search's rougher runs, and so leaves out what each gains by relaxing. An order that alternates from cell to cell is no altermagnet. For each of the 5 distinct ways to double the cell, the one that is most like this order was also run, with no atom moved from this order's own relaxed structure. The lowest of those, which alternates across the (110) planes, lies 4.7 meV per Gd higher. The energy that is given for the best other order counts the lowest of the doubled cells too.", "The splittings leave out spin–orbit coupling, and are between each band and the same band of the other spin at its k-point. A mean splitting is over a mesh of 1,009 k-points that is skewed to keep off the planes where symmetry allows no splitting. The largest splitting found in the top 1 eV of the filled states is 0.18 eV, between −0.07 and +0.11 eV from the Fermi level, at a point near k = (0.29, 0.29, 0). Bands are paired in order of energy, which understates a splitting where they cross. By BoltzTraP2, at 300 K and with one relaxation time for both spins, a current is polarised by up to 27%, one way along [1 1 0] and the other way along [1 −1 0]. Here k is in the reciprocal axes of the conventional cell."]}, "run_times": {"this_property": ["r²SCAN single point with band energies, 2 runs (14 atoms, 512 k-points, bands at 252 k-points, spin-polarised): 67 to 73 s each on 16 vCPUs (AMD EPYC).", "BoltzTraP2, band interpolation and Boltzmann transport for one spin (14 atoms, 11 bands, 192 irreducible k-points): 3 s on 16 vCPUs (AMD EPYC).", "r²SCAN single point, 6 runs (spin-polarised): from 12 s (14 atoms, 192 k-points) to 31 s (28 atoms, 96 k-points) on 16 vCPUs (AMD EPYC), summing to 2.1 min.", "Together these used 72 vCPU-minutes."]}}